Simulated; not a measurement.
{"formula": "CuMn2GeS4", "space_group": "I-42m", "property": "orbital make-up of the electronic states", "method": {"name": "r²SCAN, with Löwdin's projections of the states", "program": "our DFT code", "known_error": "In our tests on 61 crystals, our DFT code and VASP agreed within 0.05 eV on a centre and 1 point on a share nine times in ten, but another choice of orbitals often changes a share by 10 to 60% of itself, and typically moves a centre by 0.1 eV, or by 0.3 for an early metal's d and 0.7 for a metal's p."}, "notes": ["Our DFT code projects the states on free atoms' orbitals, made orthogonal by Löwdin's method, and our own script averages over energy, so counts and shares are approximate.", "A shell's centre is the mean energy of the middle 80% of its filled states, over all its element's atoms, and its marks are the means around their 10% and 90% points. Its count includes its share of the bonds, so a formally empty shell has one too.", "Energies are from the Fermi level, and states are counted down to −12 eV, or −17 for Ge 4s, Ge 4p and S 3p. A shell may have gaps between its marks, so its centre is a mean and needn't be a level. Weight in a distant band can pull a mark far out, and the centre too.", "Densities of states are of both spins, and are converged to about 5%, except beside narrow peaks and in dips. Those at the Fermi level are averaged over about 0.1 eV, so beside a steep edge they take in its tail.", "The rest of the states lies in shells that aren't named, such as most elements' outer s, or in no orbital, as between the atoms. Most metals' empty p shells aren't projected on, so their neighbours' counts and shares take in part of that weight.", "The remaining notes are on the crystal's structure and ground state.", "r²SCAN can give a metal moments that are too large, or that the real one lacks, and can choose the wrong order."], "caution": "The crystal's structure or ground state is in some doubt; see the notes after the results.", "values": {"filled_shells": {"Cu 3d": {"electrons_per_atom": 9.7, "centre_eV": -2.36, "lower_mark_eV": -4.4, "upper_mark_eV": -1.4}, "Mn 3d": {"electrons_per_atom": 5.3, "centre_eV": -3.61, "lower_mark_eV": -5.3, "upper_mark_eV": -1.8}, "Ge 4s": {"electrons_per_atom": 1.6, "centre_eV": -8.73, "lower_mark_eV": -15.0, "upper_mark_eV": -0.8}, "Ge 4p": {"electrons_per_atom": 2.0, "centre_eV": null, "lower_mark_eV": null, "upper_mark_eV": -2.8}, "S 3p": {"electrons_per_atom": 4.9, "centre_eV": -4.48, "lower_mark_eV": -6.4, "upper_mark_eV": -1.6}}, "states_at_the_fermi_level_per_eV_per_atom": 0.043, "mean_states_per_eV_per_atom_in_ranges_from_the_fermi_level": {"−1.5 to 0 eV": 0.32, "−0.3 to 0 eV": 0.18, "0 to 0.3 eV": 0.037, "0 to 1.5 eV": 0.34}, "shares_at_the_fermi_level_percent": {"S 3p": 44, "Ge 4s": 22, "Mn 3d": 17, "Cu 3d": 7, "Ge 4p": 1, "the rest": 9}, "states_at_the_fermi_level_per_eV_per_atom_of_its_element": {"Cu 3d": 0.023, "Mn 3d": 0.029, "Ge 4s": 0.077, "Ge 4p": 0.003, "S 3p": 0.038}}, "structure": {"cell": {"a": 5.459, "c": 11.101}, "sites": [["Cu", "2a", 0, 0, 0], ["Mn", "4d", 0, 0.5, 0.25], ["Ge", "2b", 0, 0, 0.5], ["S", "8i", 0.2435, 0.2435, 0.1219]], "relaxed_in": "r²SCAN", "starting_structure": "a calculated one from the Open Quantum Materials Database"}, "ground_state": {"method": "r²SCAN", "program": "our DFT code", "energy_above_hull_meV_per_atom": 105, "magnetic_order": "ferromagnetic", "kind_of_order_is_decided_in_this_method": false}, "notes_on_the_results": {"notes": ["Part of Ge 4p lies far down, among the s bands, which pull its lower mark down to −14.2 eV, and can pull its centre too, which comes out at −6.72 eV, so neither is given as a value.", "Within 1.5 eV of the Fermi level the density of states, per eV and atom and averaged over about 0.1 eV, is highest (1.11) at the lower end of that range. Within 1.5 eV of the Fermi level it is lowest (0.030) at +0.10 eV.", "The remaining notes are on the crystal's structure and ground state.", "The magnetic order is undecided, since the lowest states are too close to rank with confidence.", "The ground state's bands, in r²SCAN, touch or overlap only slightly, and that functional can close a real gap."]}, "run_times": {"this_property": ["Our DFT code, r²SCAN single point with density of states (8 atoms, 7×7×7 k-mesh, 14×14×14 k-mesh for the density of states, spin-polarised): 55 s on 16 vCPUs (AMD EPYC)."]}}